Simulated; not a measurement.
{"formula": "Sc3Te2", "space_group": "Pnma", "property": "band gap", "method": {"name": "HSE06, without phonons or spin–orbit coupling, but for the values that name the coupling", "program": "dft", "known_error": "In our tests HSE06 closed several narrow gaps, of up to 0.3 eV, and an optical one of 0.75 eV. A zero can also be false where the real crystal has a lower symmetry."}, "notes": ["The calculation keeps the crystal's symmetry, so it could miss a gap that needs orbitals or charges to order, or atoms to pair."], "structure": {"cell": {"a": 11.214, "b": 3.941, "c": 10.802}, "sites": [["Sc", "4c", 0.0391, 0.25, 0.123], ["Sc", "4c", 0.2079, 0.25, 0.7953], ["Sc", "4c", 0.3737, 0.25, 0.071], ["Te", "4c", 0.3047, 0.25, 0.5013], ["Te", "4c", 0.4674, 0.25, 0.8228]], "relaxed_in": "r²SCAN", "starting_structure": "a calculated one from the Alexandria database"}, "values": {"band_gap_eV": 0.0, "band_gap_with_spin_orbit_eV": 0.0}, "ground_state": {"method": "r²SCAN", "program": "dft", "energy_above_hull_meV_per_atom": 2, "band_gap_eV": 0.0, "band_gap_with_spin_orbit_eV": 0.0, "magnetic_order": "none"}, "notes_on_the_results": {"notes": ["When HSE06 is made self-consistent with spin–orbit coupling, there is still no gap."]}, "run_times": {"this_property": ["HSE06 single point with band energies (20 atoms, 32 k-points, bands at 5 k-points): 58 s on 32 vCPUs (AMD EPYC).", "r²SCAN+SOC single point with band energies (20 atoms, 81 k-points, with a search for the band edges over many further k-points): 89 s on 16 vCPUs (AMD EPYC).", "HSE06+SOC single point with band energies (20 atoms, 32 k-points, bands at 2 k-points): 23 min on 8 vCPUs (AMD EPYC).", "Together these used 3.9 vCPU-hours."]}}